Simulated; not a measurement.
{"formula": "AgInSeS", "space_group": "Cc", "property": "point defect", "of": {"defect": "Se on S's site"}, "method": {"name": "HSE06 supercell at one k-point, with the atoms held where r²SCAN+rVV10 left them after a search in PBEsol, and corrected for its size", "program": "VASP 6.6.1, with our DFT code for the band gap and the permittivities, and pydefect 0.10.1 for the correction", "known_error": "This sort of defect wasn't checked systematically, but donors' levels deeper than 0.1 eV were 0.3 eV from measured ones on average, and anion vacancies' 0.5 eV."}, "notes": ["Charges from +2 to −2 were calculated, in a supercell of 48 atoms whose images lie 11.1 Å apart. There, at one mean-value k-point, away from Γ, VASP relaxed 13 defect structures with PBEsol, and then, with r²SCAN+rVV10, the best at each charge that the defect held. A relaxation stops, often at its first step in the second functional, once it is predicted to gain under 4 meV more in the first or 8 meV in the second, and that gain is counted. One that runs out of steps may have up to 50 meV left. The size correction (after Kumagai and Oba) uses a static permittivity of 10.2 to 11.0 by axis.", "VASP then ran HSE06 on one of the defect's structures and on the perfect cell, with the atoms held. Those are the states that were stable in r²SCAN or might become so, and the hybrid hasn't tested any other charge. The valence-band top is the perfect cell's highest level, moved by r²SCAN's step from its k-point to the true top, and the gap of 1.2 eV is HSE06's by our DFT code.", "An electron that might trap itself beside it wasn't sought. Only the nearest neighbours are listed, so longer bonds may be left out.", "The remaining notes are on the crystal's structure and ground state.", "r²SCAN+rVV10 puts Cu's and Ag's filled d levels too high, so such a compound's gap is typically 0.6 to 1.1 eV too narrow, and can close."], "structure": {"cell": {"a": 8.453, "b": 8.481, "c": 7.111, "beta": 126.01}, "sites": [["Ag", "4a", 0, 0.1519, 0], ["In", "4a", 0.0113, 0.3753, 0.504], ["Se", "4a", 0.1328, 0.1187, 0.746], ["S", "4a", 0.1329, 0.3884, 0.2602]], "relaxed_in": "r²SCAN+rVV10", "starting_structure": "a calculated one from the Open Quantum Materials Database"}, "values": {"host_band_gap_eV": 1.22, "stable_charges": [0], "transition_levels": []}, "ground_state": {"method": "r²SCAN+rVV10", "program": "our DFT code", "energy_above_hull_meV_per_atom": 5, "magnetic_order": "none"}, "notes_on_the_results": {"notes": ["The defect is neutral at every Fermi level, with no level found in the gap. No positive state was found to be stable in the gap. No negative state was found to be stable in the gap.", "Counting from the valence-band top, the study from r²SCAN+rVV10's energies, in the same gap, has no level in the gap.", "At a charge of 0, it has 2 In at 2.58 Å and 2 Ag at 2.61 to 2.65 Å, where S had 2 In at 2.49 Å and 2 Ag at 2.50 to 2.54 Å."]}, "run_times": {"this_property": ["Our DFT code, r²SCAN single point, 2 runs (8 atoms): 11 s (48 k-points) and 23 s (200 k-points) on 4 vCPUs (AMD EPYC).", "Our DFT code, r²SCAN single point with band energies (8 atoms, 120 k-points, bands at 172 k-points): 20 s on 16 vCPUs (AMD EPYC).", "Our DFT code, r²SCAN single point with band energies, 2 runs (8 atoms): 12 s (100 k-points, bands at 4 k-points) and 19 s (120 k-points, bands at 5 k-points) on 4 vCPUs (AMD EPYC).", "Our DFT code, HSE06 single point with band energies (8 atoms, 75 k-points, bands at 1 k-point): 78 s on 16 vCPUs (AMD EPYC).", "Our DFT code, r²SCAN DFPT Γ-point phonons, permittivity and Born charges with their ground state (8 atoms, 200 k-points, further k-points of its own for the field's response): 2.6 min on 16 vCPUs (AMD EPYC).", "pydefect, finite-size charge corrections, 12 runs: 2 to 3 s each on 4 vCPUs, summing to 31 s.", "Its runs, timed or not, include those on the perfect crystal, and the semilocal search for the defect's structures."]}}